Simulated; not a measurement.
{"material": "amorphous Fe₆₂B₂₉C₉", "nominal_atomic_percent": {"B": 29.0, "C": 9.0, "Fe": 62.0}, "how_its_cells_were_made": "The learned potential PET-OMat-S 1.0 cooled 4 melts of about 100 atoms (starting temperature 2200 to 2400 K) at 60 to 66 K/ps, with its pressure corrected to DFT's, to 45% of their starting temperature, and then to 300 K in a few ps. VASP, in r²SCAN at one k-point, with collinear spin from a ferromagnetic start, then relaxed each glass's atoms and volume at 0 K. So fast a quench leaves more disorder than a real glass has, and the composition may really crystallise or unmix.", "cell": "Number 4 of 4. One cell's values scatter about the glass's.", "atoms_in_the_cell": {"B": 30, "C": 9, "Fe": 64}, "structure": {"method": "A learned potential's quench, relaxed in r²SCAN by VASP.", "cubic_cell_side_angstrom": 9.817, "positions_angstrom": {"B": [[9.0, 1.44, 1.02], [6.55, 3.08, 9.73], [4.34, 1.02, 8.78], [7.52, 5.98, 6.24], [5.96, 5.14, 2.6], [4.1, 1.42, 3.48], [4.68, 9.04, 8.52], [6.5, 3.69, 1.57], [7.06, 7.57, 6.85], [9.35, 5.46, 0.35], [5.82, 6.11, 5.93], [8.3, 0.04, 0.15], [7.83, 5.08, 9.32], [0.68, 9.18, 2.89], [9.78, 6.44, 1.64], [6.69, 2.06, 6.76], [8.82, 4.04, 4.39], [8.36, 1.45, 7.33], [0.74, 6.1, 7.0], [1.34, 2.7, 8.23], [6.83, 9.24, 0.95], [2.69, 6.25, 3.9], [9.7, 2.84, 7.13], [7.55, 0.97, 3.83], [4.42, 5.18, 8.51], [3.42, 4.03, 1.23], [1.12, 9.59, 8.63], [3.88, 7.91, 1.52], [5.4, 9.36, 5.18], [6.78, 6.48, 9.77]], "C": [[0.01, 9.09, 6.11], [1.17, 2.81, 2.83], [4.99, 2.76, 6.23], [2.85, 6.87, 0.54], [2.79, 4.88, 4.93], [7.62, 9.13, 3.95], [2.89, 8.37, 6.05], [2.18, 1.84, 5.53], [4.51, 1.1, 2.01]], "Fe": [[3.45, 0.28, 5.14], [1.51, 8.28, 4.57], [6.58, 7.75, 4.74], [8.39, 3.4, 0.67], [1.67, 5.29, 0.84], [8.99, 7.39, 5.79], [7.37, 9.72, 6.13], [0.65, 5.75, 4.59], [2.94, 9.56, 2.44], [2.73, 8.7, 9.7], [0.87, 2.93, 0.8], [7.78, 3.41, 8.01], [3.9, 5.93, 2.06], [9.7, 4.55, 2.59], [8.33, 2.27, 5.44], [1.2, 8.1, 7.15], [4.78, 3.43, 2.75], [9.2, 2.12, 2.94], [6.64, 8.38, 8.76], [3.23, 2.16, 7.14], [9.56, 1.55, 8.92], [1.76, 7.4, 2.25], [2.57, 6.11, 8.37], [8.9, 9.13, 8.04], [6.25, 5.76, 7.93], [7.54, 5.65, 4.14], [0.72, 7.3, 9.47], [6.71, 1.08, 8.86], [1.6, 1.1, 3.81], [8.42, 9.62, 2.23], [7.68, 5.57, 1.62], [4.21, 4.78, 6.56], [4.9, 9.59, 0.66], [9.37, 0.05, 4.5], [7.17, 3.33, 3.41], [5.34, 4.87, 0.45], [4.66, 7.08, 9.48], [0.26, 4.47, 8.57], [0.78, 3.11, 4.84], [8.4, 7.75, 0.64], [4.84, 7.91, 6.67], [8.62, 6.59, 8.08], [5.3, 3.18, 8.12], [2.79, 2.16, 1.93], [4.76, 5.58, 4.26], [3.02, 9.54, 7.53], [6.01, 7.34, 1.87], [3.57, 3.01, 4.84], [6.85, 1.57, 1.57], [4.71, 2.36, 0.51], [0.65, 9.73, 0.89], [4.06, 7.93, 3.93], [5.2, 0.67, 6.93], [1.77, 4.24, 6.69], [6.54, 4.05, 5.86], [2.33, 4.35, 3.06], [2.97, 3.79, 9.07], [9.07, 4.71, 6.26], [2.39, 1.3, 9.43], [5.8, 1.71, 4.77], [0.89, 0.97, 6.72], [5.72, 9.67, 3.11], [2.65, 6.52, 5.95], [9.0, 7.51, 3.23]]}}, "density": {"method": "The volume that VASP's r²SCAN gave after the learned potential's quench.", "known_error": "Against 31 measured amorphous metals it was 3% high on average, and its root-mean-square error in a change was 9%.", "g_per_cm3": 7.03}}